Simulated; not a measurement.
{"formula": "K3SnF9", "space_group": "C2/c", "property": "Mössbauer parameters", "of": {"nucleus": "119Sn"}, "method": {"name": "r²SCAN", "program": "dft", "known_error": "In our tests its isomer shifts missed 27 measured ones by 0.12 mm/s on average, and its splittings were typically a quarter off, and too large for tin(II)."}, "notes": ["The parameters are for atoms at rest. Velocities are for the γ ray of 23.87 keV. The splitting has the sign of eQVzz, for the excited level's tabulated quadrupole moment Q of −132 mb (Stone, IAEA, INDC(NDS)-0833, 2021).", "The isomer shift is against CaSnO₃ or SnO₂, from the density at the nucleus by a straight line that is fitted to the measured shifts of 27 sites. How well it ranks similar crystals hasn't been tested.", "Spin–orbit coupling is left out, which can move the gradients at and beside Sn. In our tests it moved some heavy elements' by next to nothing, and Bi's in Bi₂Se₃ by over half.", "The remaining notes are on the crystal's structure and ground state.", "DFT overbinds the F₃⁻ ion. In our test of the free ion, F⁻ and F₂ bind by 1.03 eV in CCSD(T), but by 1.76 in r²SCAN and 1.24 in HSE06. So a crystal that holds it can seem more stable than it is, by about that difference for each ion. In our tests on three salts of Br₃⁻ and I₃⁻, which are measured from the solid halogens, r²SCAN and HSE06 differed by under 0.1 eV, against 0.6 to 0.7 for those of F₃⁻.", "The gap of a halide in r²SCAN is typically 25 to 35% too narrow, by our tests."], "structure": {"cell": {"a": 8.882, "b": 14.017, "c": 6.947, "beta": 93.3}, "sites": [["K", "4e", 0, 0.158, 0.25], ["K", "8f", 0.2179, 0.3931, 0.2053], ["Sn", "4e", 0, 0.6772, 0.25], ["F", "4a", 0, 0, 0], ["F", "4e", 0, 0.5371, 0.25], ["F", "4e", 0, 0.8182, 0.25], ["F", "8f", 0.0415, 0.3196, 0.4717], ["F", "8f", 0.1758, 0.0433, 0.4603], ["F", "8f", 0.2171, 0.3175, 0.8302]], "relaxed_in": "r²SCAN", "starting_structure": "a guess, made by putting other elements into another crystal's structure, and relaxing or resizing it with learned potentials"}, "values": {"sites": {"Sn": {"isomer_shift_mm_per_s": -0.26, "quadrupole_splitting_mm_per_s": -0.27, "Vzz_1e21_V_per_m2": 3.1, "asymmetry": 0.56, "Vzz_axis": "at 90° to its shortest bond (to F)"}}}, "ground_state": {"method": "r²SCAN", "program": "dft", "energy_above_hull_meV_per_atom": 0, "magnetic_order": "none"}, "notes_on_the_results": {"notes": ["By Löwdin's projections, Sn's valence shell holds 0.72 s and 1.23 p electrons, of which the p orbital along the axis of Vzz holds 0.40 electrons, and the two across it 0.41 each on average. These counts move charge from anions to cations, so they compare only between sites with like neighbours, and to about 0.03 electron. In our tests an imbalance of under 0.2 electron followed the gradient poorly. In a few test crystals an s electron was worth about +3.6 mm/s of shift, and a p electron −0.4."]}, "run_times": {"this_property": ["r²SCAN single point with electric field gradients (26 atoms, 90 k-points): 15 s on 16 vCPUs (Intel Xeon).", "r²SCAN single point (26 atoms, 90 k-points): 25 s on 16 vCPUs (Intel Xeon).", "Together these used 11 vCPU-minutes."]}}